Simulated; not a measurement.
{"reaction": "YH3 → YH2 + H", "what": "Loss of H from yttrium trihydride as a radical, in the gas", "about": "Each species is calculated as one uncharged molecule in vacuum, in its lowest form found, whatever its form in a real solid, liquid or vapour. Molecules are chosen to fill series, and some have never been made.", "series": ["Loss of H from MH3 as a radical, in the gas", "Loss of X from YX3 as a radical, in the gas", "Loss of H from YHZ2 as a radical, in the gas"], "method": {"program": "The DFT code, in Gaussian basis sets, with all electrons and scalar relativity (X2C).", "structures": "Shapes, conformers and spins were searched with the learned potential OrbMol-v2. The lowest few of each spin were then relaxed in PBE0-D3(BJ), which also gave the harmonic vibrations. That used x2c-TZVPPall on C and H, and the energies' basis on other atoms.", "energies": "Single points on those structures, each with a search for lower electronic states, in x2c-TZVPPall (quadruple zeta from K on) with added diffuse functions, and with no counterpoise correction. Open shells are unrestricted, and so is a singlet where that lowers it. Each species has the spin that is lowest in ωB97M-V, which is the main method. ωB97M(2) is a double hybrid. Its second-order term can fail badly for a partly filled d shell, above all in the first row.", "CCSD(T)": "On restricted Hartree–Fock orbitals, in x2c-TZVPPall, plus MP2's change on going to x2c-QZVPPall with added diffuse functions. Hf to Hg instead have cc-pwCVTZ-PP and cc-pwCVQZ-PP, with core potentials. The valence is correlated, with any shells just under it, and the rest is frozen. It isn't extrapolated to a complete basis.", "thermal_terms": "An ideal gas at 1 bar, of rigid rotors with PBE0-D3(BJ)'s unscaled harmonic vibrations. The entropy of modes under about 100 cm⁻¹ is damped by Grimme's formula. Only one conformer counts, so entropies and free energies of floppy molecules are rough. All the methods share these terms, and the spin–orbit shift.", "charges_and_bond_orders": "Intrinsic charges and spin populations come from the DFT code's own form of intrinsic atomic orbitals, and bond orders are Wiberg–Mayer indices in similar orbitals.", "spin_orbit_coupling": "Its shift is that of self-consistent two-component PBE0, in a triple-zeta basis with spin–orbit core potentials on heavy atoms. A light degenerate radical has its first-order lowering instead, and a free F, Cl or Br atom has its hydride's shift plus that lowering (an atom's from the DFT code's built-in PBE atom)."}, "check_against_measurements": "This reaction counts as unchecked, as the check had too few cases like it. On 30 measured transition metals' bond enthalpies (nearly all to F, Cl or methyl, and none of them to Zr or Hf), ωB97M-V is off by a mean of 18 kJ/mol (4.8%), and passes the marks that were set beforehand.", "check_of_the_search": "Of 139 random reactions that were searched again, with 2.5 times the effort and other random starts, 0 of 263 species and 2 of 32 saddles came out over 4 kJ/mol lower. The largest fall in a barrier was 41 kJ/mol (13%). The reaction enthalpies moved by a mean of 0.1 kJ/mol (0.04%). That leaves out 1 whose repeat hadn't ended.", "products_less_reactants": {"enthalpy_at_298_K_kJ_per_mol": {"ωB97M-V": 306.0, "PBE0-D3(BJ)": 284.8, "r²SCAN-D4": 288.1, "ωB97M(2)": 295.2, "CCSD(T)": 305.0}, "agreement": "The 5 values agree on its sign. They span 21 kJ/mol, or 7% of ωB97M-V's.", "its_parts_kJ_per_mol": {"ωB97M-V electronic energy": 315.3, "spin–orbit shift": 0.0, "PBE0-D3(BJ) zero-point energy": -13.6, "heating to 298 K": 4.3}, "PBE0-D3(BJ)_entropy_at_298_K_J_per_mol_K": 106, "ωB97M-V_Gibbs_energy_at_1_bar_kJ_per_mol": {"298 K": 274, "500 K": 252, "700 K": 230}, "D3(BJ)_dispersion's_part_of_PBE0's_value_kJ_per_mol": 0.3}, "the_broken_bond_in_PBE0-D3(BJ)": {"ligand": "H", "distances_Å": {"Y–H": 1.977}, "bond_order": 0.82, "relaxed_force_constant_N_per_m": 123, "ligand's_intrinsic_charge_e": -0.42, "ligand's_Bader_charge_e": -0.67, "electronic_energy_to_part_the_unrelaxed_fragments_kJ_per_mol": 293, "their_relaxation_afterwards_kJ_per_mol": {"the rest": 0, "the ligand": 0}}, "ceilings_on_the_rate": {"method": "A rough ceiling, as no path was searched: the equilibrium constant, times the rate at which the two products would rejoin if every collision of hard spheres 5 Å across did so, and at most kT/h. A barrier to rejoining, a change of spin or the need to line up makes the real rate lower, perhaps by powers of ten. It's the forward rate alone, in the high-pressure limit, so a small molecule at a reactor's pressure can be far slower, and a surface far faster. The rates aren't checked against measurements, and an error of 10 kJ/mol changes one 8-fold at 300 °C. The methods share their entropies, whose error can be tenfold too, and isn't in the spread.", "200 °C": {"log10_of_the_rate_per_s": {"ωB97M-V": -17.6, "PBE0-D3(BJ)": -15.3, "r²SCAN-D4": -15.6, "ωB97M(2)": -16.4, "CCSD(T)": -17.5}, "spread_across_methods_in_powers_of_ten": 2.3, "in_ωB97M-V": {"set_by": "the products' parting", "ΔH_kJ_per_mol": 307, "log10_of_the_prefactor_of_exp(−ΔH/RT)_per_s": 16.3}}, "300 °C": {"log10_of_the_rate_per_s": {"ωB97M-V": -11.7, "PBE0-D3(BJ)": -9.8, "r²SCAN-D4": -10.1, "ωB97M(2)": -10.7, "CCSD(T)": -11.6}, "spread_across_methods_in_powers_of_ten": 1.9, "in_ωB97M-V": {"set_by": "the products' parting", "ΔH_kJ_per_mol": 308, "log10_of_the_prefactor_of_exp(−ΔH/RT)_per_s": 16.3}}, "400 °C": {"log10_of_the_rate_per_s": {"ωB97M-V": -7.6, "PBE0-D3(BJ)": -5.9, "r²SCAN-D4": -6.2, "ωB97M(2)": -6.8, "CCSD(T)": -7.5}, "spread_across_methods_in_powers_of_ten": 1.6, "in_ωB97M-V": {"set_by": "the products' parting", "ΔH_kJ_per_mol": 308, "log10_of_the_prefactor_of_exp(−ΔH/RT)_per_s": 16.3}}}, "species": [{"species": "YH3", "name": "yttrium trihydride", "formula": "H3Y", "spin": "singlet", "starts_relaxed": {"by the learned potential": 16, "by DFT, until clearly higher": 3}, "in_PBE0-D3(BJ)": {"bonds_to_the_centre": [{"ligand": "H", "count": 3, "distances_Å": {"Y–H": 1.976}, "bond_order": 0.82, "relaxed_force_constant_N_per_m": 123, "ligand's_intrinsic_charge_e": -0.42}], "angles_degrees": {"H–Y–H": [117]}, "centre's_charge_e": {"intrinsic": 1.27, "Bader": 2.02}, "dipole_moment_D": 2.59, "highest_filled_level_eV": -7.07, "orbital_gap_eV": 4.99, "zero_point_energy_kJ_per_mol": 34.2, "entropy_at_298_K_J_per_mol_K": 244, "strongest_harmonic_infrared_bands_[cm⁻¹,km/mol]": [[182, 793], [568, 240], [1444, 1676], [1517, 18]], "atoms_Å": "Y 0.000 0.000 0.000; H -1.207 -0.602 -1.443; H 1.940 -0.274 -0.264; H -0.555 1.581 1.047"}}, {"species": "YH2", "name": "yttrium dihydride", "formula": "H2Y", "spin": "doublet", "⟨S²⟩_in_ωB97M-V": 0.751, "starts_relaxed": {"by the learned potential": 8, "by DFT, until clearly higher": 3}, "in_PBE0-D3(BJ)": {"bonds_to_the_centre": [{"ligand": "H", "count": 2, "distances_Å": {"Y–H": 1.955}, "bond_order": 0.86, "relaxed_force_constant_N_per_m": 127, "ligand's_intrinsic_charge_e": -0.39}], "angles_degrees": {"H–Y–H": [116]}, "centre's_charge_e": {"intrinsic": 0.78, "Bader": 1.31}, "centre's_intrinsic_spin_population": 0.99, "dipole_moment_D": 2.74, "highest_filled_level_eV": -4.49, "orbital_gap_eV": 2.58, "zero_point_energy_kJ_per_mol": 20.6, "entropy_at_298_K_J_per_mol_K": 235, "strongest_harmonic_infrared_bands_[cm⁻¹,km/mol]": [[484, 128], [1453, 572], [1504, 287]], "atoms_Å": "Y 0.000 0.000 0.000; H -1.824 -0.520 0.471; H 0.950 -1.225 -1.190"}}, {"species": "H", "name": "hydrogen atom", "formula": "H", "smiles": "[H]", "spin": "doublet", "⟨S²⟩_in_ωB97M-V": 0.75}], "run_times": ["search over shapes, conformers and spins, with the learned potential OrbMol-v2, 2 runs (3 to 4 atoms): 9 to 16 s each on 4 vCPUs (AMD EPYC).", "PBE0-D3(BJ) relaxations and vibrations, in the DFT code, 3 runs (1 to 4 atoms): 4 to 121 s each on 4 vCPUs (AMD EPYC, Intel Xeon).", "single points in four functionals, with PBE0's charges and bond orders, in the DFT code, 3 runs (1 to 4 atoms): 7 to 58 s each on 4 vCPUs (AMD EPYC, Intel Xeon).", "PBE0 single points without and with spin–orbit coupling, in the DFT code, 3 runs (1 to 4 atoms): 3 to 17 s each on 4 vCPUs (AMD EPYC).", "CCSD(T) in a triple-zeta basis, and MP2 in a quadruple-zeta one, in the DFT code, 3 runs (1 to 4 atoms): 2 to 15 s each on 4 vCPUs (AMD EPYC).", "PBE0-D3(BJ) single points of the two unrelaxed fragments, in the DFT code (3 atoms): 7 s on 4 vCPUs (AMD EPYC)."]}